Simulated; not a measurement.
{"step": "Ru(dmbd)(CO)3* → Ru(CO)3* + dmbd*", "covered_by": "Al*, 24 in the cell, or 14.9 a nm²", "abbreviations": {"dmbd": "2,3-dimethylbutadiene, C6H10"}, "face": "RuAl(100)", "about": "Part of a network of reactions for the thermal atomic layer deposition of RuAl on itself. The slab was cut from the crystal at rev-vdW-DF2's lattice (a = 2.993 Å), and is 8.8 Å thick, with its lowest 57% of atoms held and Al outermost. In rev-vdW-DF2 it had the lowest surface energy of 8 endings of 5 low-index faces that aren't polar, each in its smallest cell, at chemical potentials midway between those of the film's equilibria with its two neighbouring solids. In rev-vdW-DF2's tests of this slab with Cl, CO and an adatom, a finer k-mesh than the energies' moved an energy of adsorption by up to 0.02 eV (0.9%), a wider cell (where the site was the same) by 0.02 eV (0.9%), and more held layers by 0.02 eV (1.2%), where the percentages are of those energies' mean size.", "method": "Plane-wave PAW DFT in our DFT code. rev-vdW-DF2 made the structures and vibrations, from starts that learned potentials proposed, and r²SCAN+rVV10, optB88-vdW and RPBE are single points on those structures. optB88-vdW is close kin to rev-vdW-DF2, so their agreement shows little. RPBE has no dispersion, so it binds large fragments too weakly, to the slab and to each other. A star marks what is adsorbed. Energies are electronic, with no zero-point energy unless they say so. PET-MAD ran with D3 dispersion. The slab is Al72Ru54, with its lowest 72 atoms held, in a cell of 1.61 nm² by 30 Å, with a dipole correction. Its k-mesh is 2×2 shifted for structures and 3×3 for energies, which are extrapolated from a Gaussian smearing of 0.2 eV. Each energy had a search for lower electronic states. rev-vdW-DF2's also tested for a magnet, and the other methods have spin only where it found one. In a bond or a structure the slab's atoms are marked (s) and the layer's (l), and z is from the slab's highest atom under the layer alone. Atoms count as bonded within 1.22 times the sum of their covalent radii plus 0.1 Å, and hollows of different stacking aren't told apart. Wavenumbers are with the slab held still, so by the reduced mass the stretch of a bond to one of its atoms is too low, by up to about half where that atom is much the lighter. The layer is held still too, so the stretch of a heavy atom's bond to one of its light atoms can be several times too low. The layer serves as the surface. Its atoms stay near their places in the lowest arrangement found in which all touch the slab, and none of the slab's moves by over about 1.8 Å. Each energy is taken against that layer alone. Whatever the equation names is added to the whole layer. Whether such a layer would form, or last at a process's temperature, isn't tested here. Each reactant and product is at its lowest found, in a cell of its own with the whole layer.", "the_layer_alone_in_rev-vdW-DF2": {"copies_by_their_bonds": {"Al to 4 Al and 1 Ru": 12, "Al to 4 Al": 6, "no bond to the slab": 6}, "contacts_of_bonding_length_between_copies": {"Al–Al": 60}}, "search": "The learned potential PET-MAD began 32 scans, and refined the lowest. Another search began from a low pose of Ru(dmbd)(CO)3* that DFT had relaxed. DFT tried only the lowest few paths, and a lower one may exist. Moves between sites are taken to be faster than the step.", "known_errors": ["Against 15 barriers of small molecules on Ru, Rh, Ir and NiAl, derived from measurements (three are those of functionals that match molecular beams, one of them RPBE), the mean absolute error was 0.41 eV (46% of the mean size) in rev-vdW-DF2, 0.50 (55%) in r²SCAN+rVV10, 0.35 (39%) in optB88-vdW and 0.16 (18%) in RPBE. On average rev-vdW-DF2 put the 7 from the gas 0.56 eV (77%) too low, the 5 splittings on the surface 0.29 eV (31%) too low and the 3 recombinations 0.28 eV (22%) too high. In rev-vdW-DF2, 29 differences between them of over 0.2 eV (0.87 on average) were 58% off, and 86% had the right sign. So rev-vdW-DF2 missed our pass mark (0.2 eV and 25%, with differences under 50% off and 85% right in sign). RPBE met it. Trends between faces are barely tested. No measured case had a halogen, a precursor or a large ligand, or was on Mo or a silicide.", "In all 26 whole reactions that were checked against tabulated enthalpies (of metal halides, carbonyls and RuO₄), all four methods put the way from the gaseous precursor to the film too far uphill, by a mean 1.6 to 1.9 eV a molecule (47% to 57% of the mean size). Their spread doesn't show this error, and how it's shared among the steps is unknown.", "That check is of clean faces. Among spectators only two values were checked, water's binding among O on Ru and CO's barrier to burning among O on Rh (with 0.44 of a layer, against the measured 0.5), and the mean absolute error was 0.18 eV (20% of the mean size) in rev-vdW-DF2, 0.33 (37%) in r²SCAN+rVV10, 0.18 (21%) in optB88-vdW and 0.27 (30%) in RPBE. These are too few for a pass.", "A lower arrangement may exist. A fragment that is no step's reactant has seldom had such a start.", "Of 161 random states and tops on covered faces, a search twice as long from another seed found one lower by over 0.1 eV for 29 (18%), by 1.12 eV at most, and only a higher one for 25. It found one for 1 of the 2 that had none.", "In 14 random cases with no spin in the narrower cells, VASP's r²SCAN+rVV10 gave the saddles' heights over their two ends within 0.008 eV of this program's on average (1.0% of their mean size), and 0.04 eV at worst."], "outcome": "On the lowest proposed path DFT couldn't converge this step's saddle, so the barrier is only an estimate, which may be too high or too low. The top is no stationary point: DFT relaxed it with its reacting coordinates held where PET-MAD's path was highest, and with springs on any other bond within the adsorbate that was about to part. ", "top_above_the_reactants_eV": {"clean": {"r²SCAN+rVV10": 0.56, "RPBE": 0.41}}, "top_above_the_free_molecule_eV": {"clean": {"r²SCAN+rVV10": -0.82, "optB88-vdW": -1.06, "RPBE": 0.55}}, "in_rev-vdW-DF2": {"apart": {"Ru(dmbd)(CO)3*": "Ru to 3 Al; C to 1 Al (×2); C to 4 Al; O to 2 Al (×2); C to 3 Al"}, "at_the_top": {"bonds_to_the_slab_Å": {"Ru1–Al(l)": [2.63, 2.73, 2.75], "C2–Al(l)": [2.06], "C11–Al(l)": [2.08], "C18–Al(l)": [2.04, 2.09, 2.12], "O19–Al(l)": [1.9, 1.9]}, "own_bonds_Å": {"Ru1–C5": 2.3, "C2–C5": 1.51, "C5–C6": 1.52, "C5–C10": 1.42, "C10–C11": 1.45, "C10–C14": 1.51, "Ru1–C18": 2.07, "C18–O19": 1.48, "Ru1–C20": 1.88, "C20–O21": 1.17, "Ru1–C22": 1.91, "C22–O23": 1.16}, "bader_charge_e": -4.22, "bader_charges_e": {"Ru1": 0.1, "C2": -0.6, "C5": -0.08, "C6": 0.04, "C10": -0.04, "C11": -0.54, "C14": 0.03, "C18": -1.27, "O19": -1.39, "C20": 0.79, "O21": -1.15, "C22": 0.92, "O23": -1.12}, "work_function_eV": {"the_layer_alone": 4.27, "with_it": 3.98}}}, "notes": ["Ru(dmbd)(CO)3* is bound differently on the clean face (Ru to 1 Al; C to 1 Al; O to 1 Al (×2)), so the two faces' values are of unlike states.", "On the clean face, the reactants are still whole on both sides of the saddle, so it only changes how they're bound.", "Past the top further bonds part, to give Ru(CO)2* + dmbd* + CO*, so the path doesn't end at the equation's products.", "The two faces' tops are bound in unlike ways, so their difference includes a change of path.", "In RPBE the reactant lies above the free molecule at this structure, so barriers and rates from that state mean little there."], "doubts": ["Some of these results are doubtful; see the notes after them."], "notes_on_the_results": {"doubts": ["Ru(dmbd)(CO)3* moves an atom of the slab or the layer by 0.91 Å, so it doesn't simply lie on the face as that was cut.", "In rev-vdW-DF2 2 of 5 starts of Ru(dmbd)(CO)3* didn't stay as they were. The lowest of those moved an atom of the surface by 2.6 Å, 0.40 eV below the given state, which may be short-lived.", "The layer itself may not last. In rev-vdW-DF2 a structure of it in which a copy rose out of contact with the slab lay 0.27 eV lower, and was set aside."]}, "run_times": ["a search for a fragment's layers with the learned potential PET-MAD (162 atoms): 1,801 s on 16 vCPUs (AMD EPYC).", "anneals by molecular dynamics, and relaxations with a learned potential, and not DFT (150 atoms): 136 s on one shared H100.", "relaxations with a learned potential, and not DFT (150 atoms): 1 s on one shared H100.", "rev-vdW-DF2 relaxation of a slab in our DFT code, 5 runs (150 atoms): 68 to 425 s each on 16 vCPUs (AMD EPYC, Intel Xeon).", "rev-vdW-DF2 single point on a slab in our DFT code, with a search for lower electronic states, 4 runs (150 to 173 atoms): 82 to 636 s each on 16 vCPUs (AMD EPYC, Intel Xeon).", "a search for a fragment's poses with the learned potential PET-MAD (173 atoms): 3,281 s on 16 vCPUs (Intel Xeon).", "a search for a step's saddles with the learned potential PET-MAD, 2 runs (173 atoms): 2,719 to 5,330 s each on 16 vCPUs (AMD EPYC, Intel Xeon).", "rev-vdW-DF2 search for a saddle and its ends in our DFT code, with the learned potential PET-MAD choosing the steps, 2 runs (173 atoms): 2,938 to 4,729 s each on 16 vCPUs (AMD EPYC).", "r²SCAN+rVV10 single point on a slab in our DFT code, with a search for lower electronic states, 2 runs (150 to 173 atoms): 655 to 1,164 s each on 16 vCPUs (Intel Xeon).", "optB88-vdW single point on a slab in our DFT code, with a search for lower electronic states, 2 runs (150 to 173 atoms): 132 to 239 s each on 16 vCPUs (AMD EPYC, Intel Xeon).", "RPBE single point on a slab in our DFT code, with a search for lower electronic states, 2 runs (150 to 173 atoms): 90 to 169 s each on 16 vCPUs (AMD EPYC, Intel Xeon).", "rev-vdW-DF2 relaxation of a held top in our DFT code, with the learned potential PET-MAD choosing the steps (173 atoms): 183 s on 16 vCPUs (AMD EPYC).", "rev-vdW-DF2 force constants of an adsorbate by finite differences in our DFT code, 4 runs (173 atoms): 1,318 to 3,904 s each on 16 vCPUs (AMD EPYC, Intel Xeon)."]}